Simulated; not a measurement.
{"material": "amorphous As₂₂Te₆₆Se₁₂", "nominal_atomic_percent": {"As": 22.0, "Se": 12.0, "Te": 66.0}, "how_its_cells_were_made": "A learned potential (a NEP) cooled 6 melts of about 100 atoms (starting temperature 1200 K) at 0.7 K/ps, under 0.3 GPa, and another, PET-MAD, annealed them. VASP, in r²SCAN+rVV10 without spin, then relaxed each glass's atoms and volume at 0 K. The melts were cooled under a load, which was chosen to bring six trial glasses near their measured densities. So fast a quench leaves more disorder than a real glass has, and the composition may really crystallise or unmix.", "cell": "Number 3 of 6. One cell's values scatter about the glass's.", "atoms_in_the_cell": {"As": 22, "Se": 12, "Te": 66}, "structure": {"method": "A learned potential's quench, last relaxed in r²SCAN+rVV10 by our DFT code.", "cubic_cell_side_angstrom": 14.921, "positions_angstrom": {"As": [[12.7, 4.1, 4.44], [2.51, 13.68, 8.92], [8.61, 13.26, 13.48], [9.82, 9.86, 13.55], [12.33, 1.83, 10.68], [1.61, 0.21, 2.41], [3.54, 9.98, 6.38], [10.24, 5.4, 11.49], [2.04, 1.76, 11.98], [11.98, 5.61, 1.6], [0.44, 14.8, 11.39], [14.64, 12.07, 9.1], [10.4, 7.52, 1.19], [13.21, 10.28, 8.12], [2.98, 0.46, 13.9], [10.27, 10.11, 5.69], [12.25, 6.62, 12.43], [7.6, 3.98, 5.57], [11.58, 4.83, 9.41], [5.3, 2.27, 0.95], [0.02, 5.37, 7.01], [3.8, 3.53, 2.6]], "Se": [[14.42, 1.41, 9.01], [5.21, 4.95, 3.82], [10.33, 11.97, 14.53], [9.17, 0.34, 14.66], [1.46, 12.17, 7.4], [11.94, 11.81, 6.75], [13.44, 3.46, 6.66], [11.02, 14.84, 10.15], [11.75, 8.96, 14.71], [14.51, 10.6, 12.6], [1.68, 1.79, 0.61], [13.54, 0.94, 12.59]], "Te": [[12.77, 12.79, 3.93], [11.07, 10.43, 3.2], [12.68, 12.09, 11.62], [4.41, 8.19, 4.42], [8.68, 12.46, 8.32], [11.85, 7.17, 5.81], [8.31, 11.94, 5.66], [6.87, 10.34, 11.94], [8.06, 8.44, 4.64], [3.64, 1.17, 4.05], [6.53, 12.35, 0.0], [7.64, 3.14, 1.71], [5.6, 9.34, 7.9], [7.42, 0.42, 5.52], [4.68, 3.73, 13.77], [4.44, 5.4, 7.06], [2.56, 5.24, 14.91], [5.77, 2.41, 6.62], [4.63, 12.39, 5.24], [13.62, 7.44, 2.6], [10.77, 7.14, 8.4], [6.16, 6.33, 11.34], [14.81, 10.92, 2.08], [7.93, 10.04, 2.37], [14.46, 3.05, 2.74], [9.72, 6.18, 4.28], [12.42, 1.57, 1.44], [4.81, 13.93, 7.51], [8.75, 6.51, 14.35], [1.86, 9.58, 0.61], [8.05, 8.27, 10.46], [13.12, 4.92, 14.24], [1.5, 3.94, 8.73], [0.15, 7.44, 14.87], [9.89, 3.21, 6.78], [7.16, 6.05, 7.22], [10.46, 3.09, 12.76], [1.53, 4.85, 4.86], [0.93, 9.82, 10.44], [2.21, 6.78, 12.63], [3.58, 5.64, 9.76], [5.87, 11.75, 9.45], [1.73, 8.13, 7.72], [4.41, 8.67, 12.63], [7.02, 5.82, 1.6], [10.87, 2.21, 4.23], [14.73, 9.36, 6.17], [1.25, 13.45, 13.57], [4.14, 1.41, 10.41], [7.89, 2.32, 11.95], [1.92, 11.9, 3.81], [13.84, 5.39, 10.68], [5.23, 14.13, 11.66], [13.5, 13.86, 1.41], [6.66, 13.99, 2.3], [1.61, 7.33, 3.63], [3.18, 11.89, 10.9], [9.19, 0.47, 7.8], [10.89, 10.07, 11.09], [7.51, 4.12, 9.88], [1.81, 1.49, 6.18], [14.31, 0.23, 5.32], [9.37, 14.36, 2.15], [3.19, 13.13, 1.66], [5.04, 9.4, 2.03], [13.13, 14.43, 7.84]]}}, "density": {"method": "The volume that VASP's r²SCAN+rVV10 gave after the learned potential's quench.", "known_error": "It was about 4% under the measured density in 32 chalcogenide glasses and films.", "g_per_cm3": 5.51}, "thermal_conductivity": {"method": "Calculated by the harmonic theory of Allen and Feldman, in r²SCAN+rVV10 without spin, by our plane-wave PAW DFT code. That relaxed the cell's atoms again at its volume, to 0.003 eV/Å, and found its force constants by perturbation theory, at 300 eV and Γ. They were interpolated to 4×4×4 wavevectors, with the long-ranged forces of the Born charges. A mode's diffusivity sums its couplings to the others by the heat flux, and we gave that sum's delta function a Gaussian's standard deviation of 0.29 meV, which is four spacings of the lower half of the modes. The modes have Bose–Einstein statistics, and the structure is frozen at every temperature. Anharmonicity, the long free paths of sound waves, any electrons' heat and a film's interfaces are left out.", "known_error": "It usually reads low, and it failed its check on changes. For about 35 chalcogenide glasses and films at room temperature, it gave a median of about 0.75 of the measured value, and 0.6 to 1.15 for eight in ten. Most bulk selenides read about 0.7, as did Ge₂Sb₂Te₅, the best-measured film, while one laboratory's films and two Te-rich glasses mostly read high. It followed the changes among bulk Ge–Ga–Se glasses, but among like tellurides it did worse than assuming none. Other temperatures are unchecked, and many such glasses soften or crystallise below 600 K.", "at_300_k_w_per_m_k": 0.139, "along_x_y_and_z_at_300_k_w_per_m_k": [0.153, 0.129, 0.134], "by_temperature_w_per_m_k": {"100 K": 0.131, "150 K": 0.136, "200 K": 0.137, "250 K": 0.138, "300 K": 0.139, "400 K": 0.139, "500 K": 0.139, "600 K": 0.139}}, "dielectric_response": {"method": "Perturbation theory in r²SCAN+rVV10 by our DFT code, on one shifted k-point, with the ions' part from the harmonic modes at Γ. One soft mode can dominate that part in a cell.", "known_error": "These weren't checked against measurements, and defect levels in a quenched cell's gap can inflate them. In 99 chalcogenide cells the electronic constant was a median 6% above that of a method in VASP, and the static one 9%. In this cell, the program warned that the k-points may be too few for this response.", "electronic_dielectric_constant": 21.3, "static_dielectric_constant": 48.8, "mean_born_charges_e": {"As": 1.66, "Se": -2.14, "Te": -0.17}}, "run_times": ["r²SCAN+rVV10 relaxation, perturbation theory with a field and Allen–Feldman sums in our DFT code (100 atoms): 3,594 s on 16 vCPUs (AMD EPYC)."]}